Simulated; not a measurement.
{"formula": "SrMnO3", "space_group": "Pm-3m", "property": "magnetocrystalline anisotropy and orbital moments", "method": {"name": "r²SCAN with spin–orbit coupling, by second variation with a local stand-in for r²SCAN's exchange–correlation kernel in the spins' response", "program": "dft", "known_error": "We haven't tested its orbital moments against measurements."}, "notes": ["In the calculated order, spins are opposed in all of the Mn–Mn pairs at 3.80 Å and in none at 5.37 Å. The real crystal's pattern can be another.", "Spin–orbit coupling is added to the collinear state by second variation. In r²SCAN the spin moments within atomic spheres are Mn ±2.39 μB. This calculation leaves out the U, so its moments and gap differ from the ground state's. Without spin–orbit coupling, and on a rough k-mesh, the gap is about 0.9 eV.", "The crystal and its order are cubic, so to second order in the coupling no direction is favoured. The fourth-order constant that is left isn't calculated.", "Orbital moments are means over a site's atoms, within atomic spheres, in second variation, and positive where parallel to the atom's spin.", "The finest k-mesh has 125 points, with 71 empty bands and a smearing of 0.05 eV.", "The remaining notes are on the crystal's structure and ground state.", "In our tests on oxides, the gap in r²SCAN with a U missed measured ones by 0.5 eV on average, and was about as often too wide as too narrow.", "r²SCAN+U can choose the wrong magnetic order, or give one to a crystal that really has none."], "values": {"anisotropy_constant_MJ_per_m3": null, "orbital_moments_μB": {"spins along a": {"Mn": -0.018}}}, "structure": {"cell": {"a": 3.798}, "sites": [["Sr", "1a", 0, 0, 0], ["Mn", "1b", 0.5, 0.5, 0.5], ["O", "3c", 0, 0.5, 0.5]], "relaxed_in": "r²SCAN+U (U = 1.7 eV on Mn)", "starting_structure": "a calculated one from the Materials Project"}, "ground_state": {"method": "r²SCAN+U", "program": "dft", "energy_above_hull_meV_per_atom": 40, "magnetic_order": "antiferromagnetic"}, "notes_on_the_results": {"notes": ["The remaining notes are on the crystal's structure and ground state.", "The crystal lies 40 meV per atom above another structure of this formula, one from the Materials Project in space group C222_1."]}, "run_times": {"this_property": ["r²SCAN single point with force-theorem magnetic anisotropy (10 atoms, 5×5×5 k-mesh, spin-polarised): 14 s on 4 vCPUs (AMD EPYC)."]}}